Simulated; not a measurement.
{"formula": "ZnIn2Sn", "space_group": "P4/mmm", "property": "Mössbauer parameters", "of": {"nucleus": "119Sn"}, "method": {"name": "r²SCAN", "program": "dft", "known_error": "In our tests its isomer shifts missed 27 measured ones by 0.12 mm/s on average, and its splittings were typically a quarter off, and too large for tin(II)."}, "notes": ["The parameters are for atoms at rest. Velocities are for the γ ray of 23.87 keV. The splitting has the sign of eQVzz, for the excited level's tabulated quadrupole moment Q of −132 mb (Stone, IAEA, INDC(NDS)-0833, 2021).", "The isomer shift is against CaSnO₃ or SnO₂, from the density at the nucleus by a straight line that is fitted to the measured shifts of 27 sites. How well it ranks similar crystals hasn't been tested.", "Spin–orbit coupling is left out, which can move the gradients at and beside In and Sn. In our tests it moved some heavy elements' by next to nothing, and Bi's in Bi₂Se₃ by over half.", "The remaining notes are on the crystal's structure and ground state.", "r²SCAN puts grey tin, the reference for Sn, about 0.1 eV per atom too far below white tin, the metal (against the real difference in Mehl et al., arXiv:2010.07168). So a metal's formation energy can be about 0.1 eV too high for each Sn atom, as our fit to measured intermetallics also finds, with a wide scatter. That changes its energy above the hull only where elemental Sn is a competing phase."], "structure": {"cell": {"a": 4.322, "c": 5.105}, "sites": [["Zn", "1a", 0, 0, 0], ["In", "2e", 0, 0.5, 0.5], ["Sn", "1c", 0.5, 0.5, 0]], "relaxed_in": "r²SCAN", "starting_structure": "a calculated one from the Alexandria database"}, "values": {"sites": {"Sn": {"isomer_shift_mm_per_s": 2.74, "quadrupole_splitting_mm_per_s": -0.43, "Vzz_1e21_V_per_m2": 5.13, "asymmetry": 0, "Vzz_axis": "along c"}}}, "ground_state": {"method": "r²SCAN", "program": "dft", "energy_above_hull_meV_per_atom": 162, "magnetic_order": "none"}, "notes_on_the_results": {"notes": ["By Löwdin's projections, Sn's valence shell holds 1.65 s and 2.62 p electrons, of which the p orbital along the axis of Vzz holds 0.73 electrons, and the two across it 0.94 each on average. These counts move charge from anions to cations, so they compare only between sites with like neighbours, and to about 0.03 electron. In our tests such counts followed large changes of a gradient, but not always those of about 10%. In a few test crystals an s electron was worth about +3.6 mm/s of shift, and a p electron −0.4."]}, "run_times": {"this_property": ["r²SCAN single point with electric field gradients (4 atoms, 10,140 k-points): 19 s on 16 vCPUs (Intel Xeon).", "r²SCAN single point with electric field gradients (4 atoms, 4,096 k-points): 13 s on 4 vCPUs (AMD EPYC).", "r²SCAN single point (4 atoms, 2,178 k-points): 22 s on 4 vCPUs (Intel Xeon).", "Together these used 7.4 vCPU-minutes."]}}